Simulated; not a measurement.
{"formula": "NaGaH3", "space_group": "P2_1/c", "property": "relaxed structure and formation energy", "method": {"name": "r²SCAN", "program": "dft", "known_error": "On compounds other than oxides and halides in our tests, it missed measured formation enthalpies by 0.06 eV per atom and volumes by 1.6% on average. Its competing phases and elements may have used any of our builds. Put on one zero, their energies agreed within 0.13 meV per atom in nine of ten, but about one magnetic run in fifty ended in another state."}, "notes": ["The hull is built from a list of measured and predicted phases of these elements, in the same method. Most of those were relaxed by a learned potential and then loosely by DFT, which in a few left the potential's cell as it was.", "The formation energy leaves out zero-point energy, which matters with so much hydrogen.", "A label such as H1 counts that element's sites, in the structure's order.", "The formation energy is relative to bcc Na, α-Ga and H₂ molecules.", "Our list of phases has no other structure of this formula, so none was compared.", "The gap in r²SCAN is typically 20 to 30% too narrow, by our tests."], "values": {"formation_energy_eV_per_atom": -0.178, "energy_above_hull_meV_per_atom": 8, "cohesive_energy_eV_per_atom": 2.36, "band_gap_eV": 3.9, "gap_is_direct": false, "least_direct_gap_eV": 4.16, "density_g_per_cm3": 2.24, "volume_Å3_per_atom": 14.18, "magnetic_order": "none", "dimensions_of_bonding": 3, "is_polar": false, "nearest_neighbours_Å": {"Ga–H": 1.6, "Na–H": 2.19}, "neighbours": {"Na": "6 H at 2.19 to 2.58 Å [NaH₆ octahedron, uneven bonds, angles 61 to 115°]", "Ga": "3 H (2 at 1.60 and 1 at 1.61 Å) and 1 Ga at 2.45 Å [GaH₃, with angles of 100, 104 and 109°]", "H1": "1 Ga at 1.61 Å and 2 Na at 2.19 and 2.36 Å", "H2": "1 Ga at 1.60 Å and 2 Na at 2.48 and 2.58 Å", "H3": "1 Ga at 1.60 Å and 2 Na at 2.29 and 2.50 Å"}, "shortest_distances_of_other_pairs_Å": {"Na–Ga": 3.1, "Na–Na": 3.89}, "lowest_mixture_of_other_formulas": [{"formula": "NaGaH4", "space_group": "Cmcm", "share_of_atoms": 0.6, "formation_energy_eV_per_atom": -0.165, "structure_is_from": "the Materials Project"}, {"formula": "NaGaH2", "space_group": "Cmcm", "share_of_atoms": 0.4, "formation_energy_eV_per_atom": -0.218, "structure_is_from": "our own calculations"}], "energy_above_that_mixture_meV_per_atom": 8}, "structure": {"cell": {"a": 5.919, "b": 4.987, "c": 10.027, "beta": 106.56}, "sites": [["Na", "4e", 0.2054, 0.1375, 0.1738], ["Ga", "4e", 0.3404, 0.636, 0.4264], ["H", "4e", 0.1559, 0.0268, 0.8033], ["H", "4e", 0.1647, 0.7374, 0.0051], ["H", "4e", 0.4322, 0.6295, 0.8462]], "relaxed_in": "r²SCAN", "before_relaxation": {"source": "a calculated one from the Alexandria database", "space_group": "P2_1/c", "cell": {"a": 5.915, "b": 4.997, "c": 9.977, "beta": 106.58}, "sites": [["Na", "4e", 0.2066, 0.1394, 0.1756], ["Ga", "4e", 0.3401, 0.6402, 0.4269], ["H", "4e", 0.1548, 0.0174, 0.799], ["H", "4e", 0.1619, 0.7367, 0.0071], ["H", "4e", 0.436, 0.6201, 0.8494]]}}, "notes_on_the_results": {"notes": ["DFT reaches this structure both by itself and after a learned potential has taken the relaxation's first steps. No distortion of lower symmetry was looked for, except any that an order of spins or orbitals brings, so the crystal may be unstable against one.", "Through its 6 H, Na shares edges with 1 Na and 1 Ga, and corners with 4 Na (Na–H–Na 123 to 127°) and 4 Ga. Through its 3 H, Ga shares an edge with 1 Na, and corners with 4 Na.", "No moments survive from a start with parallel spins.", "The band gap is indirect, from the zone-boundary point k = (0.5, 0, 0) to a point near k = (0, 0.48, 0). The least direct gap lies at a point near k = (0.37, 0, 0.23). Here k is in the reciprocal axes of the conventional cell."]}, "run_times": {"relaxation_and_ground_state": ["The learned potential PET-MAD, first guess at the structure, which DFT may not use (20 atoms): 17 s on 4 vCPUs (AMD EPYC).", "r²SCAN single point, 2 runs (20 atoms): 14 s (140 k-points) and 15 s (36 k-points, spin-polarised) on 4 vCPUs.", "r²SCAN single point (20 atoms, 36 k-points, spin-polarised): 3 s on one H100 GPU.", "r²SCAN relaxation, 2 runs (20 atoms): 12 s (24 k-points, 4 steps) and 20 s (36 k-points, 9 steps) on 4 vCPUs.", "r²SCAN single point with band energies, 3 runs (20 atoms, 36 k-points): from 8 s (bands at 27 k-points) to 30 s (bands at 69 k-points) on 4 vCPUs (Intel Xeon), summing to 61 s.", "Together these used 9.3 vCPU-minutes and 3 s of an H100."]}}